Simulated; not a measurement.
{"formula": "Y6Bi5Te", "space_group": "C2/m", "property": "relaxed structure and formation energy", "method": {"name": "r²SCAN+rVV10", "program": "our DFT code"}, "notes": ["A learned potential took the relaxation's first steps, and DFT finished it. No distortion of lower symmetry was looked for, except any that an order of spins or orbitals brings, so the crystal may be unstable against one.", "The values with spin–orbit coupling rest on a further run, with no atom moved. All the others leave it out. In our tests on six compounds, our DFT code and VASP differed by 0.01 eV per atom on average in the coupling's effect on the formation energy.", "The hull is built from a list of measured and predicted phases of these elements, in the same method. Most of those were relaxed by a learned potential and then loosely by DFT, which in a few left the potential's cell as it was.", "In our tests the cohesive energies of 22 transition metals missed by 0.4 eV per atom on average, and a compound carries its elements' errors in proportion.", "Without spin–orbit coupling, which lowers free atoms of Tl, Pb, Bi and Po, the cohesive energy is too high.", "The states at the Fermi level are averaged over about 0.1 eV.", "A label such as Y1 counts that element's sites, in the structure's order.", "The formation energy is relative to hcp Y (ferromagnetic in r²SCAN+rVV10, unlike the real metal; the moments lower that metal by about 40 meV per Y atom), rhombohedral Bi and trigonal Te.", "Our list of phases has no other structure of this formula, so none was compared."], "values": {"formation_energy_eV_per_atom": -1.234, "energy_above_hull_meV_per_atom": 0, "cohesive_energy_eV_per_atom": 4.68, "band_gap_eV": 0.0, "states_at_fermi_level_per_eV_per_atom": 0.21, "unenhanced_sommerfeld_coefficient_mJ_per_K2_per_mol_of_atoms": 0.48, "density_g_per_cm3": 7.67, "volume_Å3_per_atom": 30.8, "magnetic_order": "none", "formation_energy_with_spin_orbit_eV_per_atom": -1.214, "band_gap_with_spin_orbit_eV": 0.0, "states_at_fermi_level_with_spin_orbit_per_eV_per_atom": 0.22, "dimensions_of_bonding": 3, "is_polar": false, "nearest_neighbours_Å": {"Y–Bi": 3.11, "Y–Te": 3.16}, "neighbours": {"Y1": "5 Bi (1 at 3.11, 2 at 3.13 and 2 at 3.14 Å) and 1 Te at 3.16 Å", "Y2": "5 Bi (1 at 3.12, 3 at 3.13 and 1 at 3.14 Å) and 1 Te at 3.16 Å", "Bi1": "6 Y (2 at 3.11 and 4 at 3.14 Å) [octahedron]", "Bi2": "6 Y (2 at 3.12 and 4 at 3.13 Å) [octahedron]", "Bi3": "6 Y (4 at 3.13 and 2 at 3.14 Å) [octahedron]", "Te": "6 Y at 3.16 Å [TeY₆ octahedron]"}, "lowest_mixture_of_other_formulas": [{"formula": "Y5Bi4Te", "space_group": "I4/m", "share_of_atoms": 0.833, "formation_energy_eV_per_atom": -1.249, "structure_is_from": "OQMD"}, {"formula": "YBi", "space_group": "Fm-3m", "share_of_atoms": 0.167, "formation_energy_eV_per_atom": -1.141, "structure_is_from": "the Materials Project"}], "energy_above_that_mixture_meV_per_atom": -3}, "structure": {"cell": {"a": 7.675, "b": 13.306, "c": 7.675, "beta": 109.44}, "sites": [["Y", "4i", 0.2476, 0, 0.7518], ["Y", "8j", 0.2478, 0.1682, 0.2481], ["Bi", "2a", 0, 0, 0], ["Bi", "4g", 0, 0.3345, 0], ["Bi", "4h", 0, 0.1669, 0.5], ["Te", "2d", 0, 0.5, 0.5]], "relaxed_in": "r²SCAN+rVV10", "before_relaxation": {"source": "a calculated one from the Alexandria database", "space_group": "C2/m", "cell": {"a": 7.732, "b": 13.383, "c": 7.732, "beta": 109.46}, "sites": [["Y", "4i", 0.2489, 0, 0.7515], ["Y", "8j", 0.2488, 0.1674, 0.2489], ["Bi", "2a", 0, 0, 0], ["Bi", "4g", 0, 0.3338, 0], ["Bi", "4h", 0, 0.1668, 0.5], ["Te", "2d", 0, 0.5, 0.5]]}}, "notes_on_the_results": {"notes": ["The relaxed crystal is itself among the listed phases, one from Alexandria.", "No lower state came from starting with parallel spins."], "on_the_method": {"known_error": "On compounds with a large volume per atom in our tests, it missed measured formation enthalpies by 0.06 eV per atom and volumes by 1.7% on average. Its competing phases and elements may have used any of our builds. Put on one zero, their energies agreed within 0.13 meV per atom in nine of ten, but about one magnetic run in fifty ended in another state."}}, "run_times": {"relaxation_and_ground_state": ["The learned potential PET-MAD, first guess at the structure, which DFT may not use (12 atoms): 16 s on 4 vCPUs (AMD EPYC).", "Our DFT code, r²SCAN+rVV10 single point (12 atoms, 3×3×3 k-mesh, spin-polarised): 24 s on 4 vCPUs (Intel Xeon).", "Our DFT code, r²SCAN+rVV10 single point, 4 runs (12 atoms): from 7 s (100 k-points, light settings) to 16 s (294 k-points) on 16 vCPUs (AMD EPYC), summing to 46 s.", "Our DFT code, r²SCAN+rVV10 relaxation (12 atoms, 5×5×5 k-mesh, 4 steps): 14 s on 16 vCPUs (AMD EPYC).", "Our DFT code, r²SCAN+rVV10 single point with band energies (12 atoms, 5×5×5 k-mesh, bands at 189 k-points): 17 s on 16 vCPUs (AMD EPYC).", "Our DFT code, r²SCAN+rVV10 single point with density of states (12 atoms, 4×4×4 k-mesh, 8×8×8 k-mesh for the density of states): 13 s on 16 vCPUs (AMD EPYC).", "Our DFT code, r²SCAN+rVV10+SOC single point with density of states (12 atoms, 4×4×4 k-mesh, 8×8×8 k-mesh for the density of states): 53 s on 16 vCPUs (AMD EPYC).", "Together these used 41 vCPU-minutes."]}}